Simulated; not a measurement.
{"fragment": "RhCl2", "formula": "RhCl2", "covered_by": "Al(CH3)*, 7 in the cell, or 6.9 a nm²", "face": "RhAl(110)", "about": "Part of a network of reactions for the thermal atomic layer deposition of RhAl on itself. The slab was cut from the crystal at rev-vdW-DF2's lattice (a = 2.990 Å), and is 6.4 Å thick, with its lowest 50% of atoms held and Al and Rh outermost. In rev-vdW-DF2 it had the lowest surface energy of 8 endings of 5 low-index faces that aren't polar, each in its smallest cell, at chemical potentials midway between those of the film's equilibria with its two neighbouring solids. In rev-vdW-DF2's tests of this slab with Cl, CO and an adatom, a finer k-mesh than the energies' moved an energy of adsorption by up to 0.04 eV (2.3%), a wider cell (where the site was the same) by 0.009 eV (0.5%), and more held layers by 0.06 eV (3.7%), where the percentages are of those energies' mean size.", "method": "Plane-wave PAW DFT in our DFT code. rev-vdW-DF2 made the structures and vibrations, from starts that learned potentials proposed, and r²SCAN+rVV10, optB88-vdW and RPBE are single points on those structures. optB88-vdW is close kin to rev-vdW-DF2, so their agreement shows little. RPBE has no dispersion, so it binds large fragments too weakly, to the slab and to each other. A star marks what is adsorbed. Energies are electronic, with no zero-point energy unless they say so. PET-MAD ran with D3 dispersion. The slab is Al32Rh32, with its lowest 32 atoms held, in a cell of 1.01 nm² by 27.5 Å, with a dipole correction. Its k-mesh is 2×2 shifted for structures and 3×3 for energies, which are extrapolated from a Gaussian smearing of 0.2 eV. Each energy had a search for lower electronic states. rev-vdW-DF2's also tested for a magnet, and the other methods have spin only where it found one. In a bond or a structure the slab's atoms are marked (s) and the layer's (l), and z is from the slab's highest atom under the layer alone. Atoms count as bonded within 1.22 times the sum of their covalent radii plus 0.1 Å, and hollows of different stacking aren't told apart. Wavenumbers are with the slab held still, so by the reduced mass the stretch of a bond to one of its atoms is too low, by up to about half where that atom is much the lighter. The layer is held still too, so the stretch of a heavy atom's bond to one of its light atoms can be several times too low. The layer's copies are spectators, and whatever the equation names is added to them. Every structure has that same count, which stay whole on the slab but are arranged anew, and its energy is taken against the layer alone, as its own search arranged it, which needn't be the lowest way. What is added can squeeze the spectators into the rest of a small cell, which can cost more than on a wide face at this coverage. Only a metal atom that is added, bare or in a complex, may bond to spectators, and not if one of its ligands is their like. Any other bond to one counts as another species, and so as another step. Whether such a layer would form, or last at a process's temperature, isn't tested here.", "the_layer_alone_in_rev-vdW-DF2": {"copies_by_their_bonds": {"Al to 2 Al and 2 Rh": 7}, "contacts_of_bonding_length_between_copies": {"Al–Al": 4}}, "known_errors": ["Against 9 binding energies of H, O and small molecules on Ru, Rh and Ir, derived from measurements, the mean absolute error was 0.33 eV (29% of the mean size) in rev-vdW-DF2, 0.49 (43%) in r²SCAN+rVV10, 0.33 (29%) in optB88-vdW and 0.29 (25%) in RPBE. In rev-vdW-DF2, all of them were too strong. RPBE's error is mostly that of NH₃ and two alkanes, which it binds too weakly or not at all. In rev-vdW-DF2, 7 differences between them of over 0.2 eV (0.61 on average) were 25% off, and 100% had the right sign. So rev-vdW-DF2 missed our pass mark (0.2 eV and 25%, with differences under 50% off and 85% right in sign). Trends between faces are barely tested. No measured case had a halogen, a precursor or a large ligand, or was on Mo or a compound.", "In all 26 whole reactions that were checked against tabulated enthalpies (of metal halides, carbonyls and RuO₄), all four methods put the way from the gaseous precursor to the film too far uphill, by a mean 1.6 to 1.9 eV a molecule (47% to 57% of the mean size). Their spread doesn't show this error, and how it's shared among the steps is unknown.", "That check is of clean faces. Among spectators only two values were checked, water's binding among O on Ru and CO's barrier to burning among O on Rh (with 0.44 of a layer, against the measured 0.5), and the mean absolute error was 0.18 eV (20% of the mean size) in rev-vdW-DF2, 0.33 (37%) in r²SCAN+rVV10, 0.18 (21%) in optB88-vdW and 0.27 (30%) in RPBE. These are too few for a pass.", "A lower arrangement may exist. A fragment that is no step's reactant has seldom had such a start.", "Of 161 random states and tops on covered faces, a search twice as long from another seed found one lower by over 0.1 eV for 29 (18%), by 1.12 eV at most, and only a higher one for 25. It found one for 1 of the 2 that had none.", "In 14 random cases with no spin in the narrower cells, VASP's r²SCAN+rVV10 gave the saddles' heights over their two ends within 0.008 eV of this program's on average (1.0% of their mean size), and 0.04 eV at worst."], "search": "The learned potential PET-MAD relaxed 72 starts, and then 32 changes to the lowest. One more had DFT's state on the clean face, held while the spectators settled. Some were set aside, as it bonded to a spectator (48 starts); a spectator broke up (10 starts). Another learned potential relaxed the lowest again. DFT relaxed 6 of the proposed structures.", "reaction": "Rh(solid) + 2 HCl(g) → RhCl2* + H2(g)", "its_energy_eV": {"covered": {"rev-vdW-DF2": 2.15, "r²SCAN+rVV10": 2.1, "optB88-vdW": 1.93, "RPBE": 2.54, "range": "0.61 eV, 28% of their mean size (0.22 eV without RPBE)", "signs": "agree"}, "clean": {"rev-vdW-DF2": -1.64, "r²SCAN+rVV10": -1.85, "optB88-vdW": -1.78, "RPBE": -0.96}}, "in_rev-vdW-DF2": {"bonded": "it lies clear of the slab; Rh to a spectator's C (×2); Rh to a spectator's H (×2)", "bonded_on_the_clean_face": "Rh to 2 Al and 2 Rh; Cl to 1 Rh (×2)", "bonds_to_the_slab_Å": "none, and the nearest contact is 5.23 Å", "own_bonds_Å": {"Rh1–Cl2": 2.26, "Rh1–Cl3": 2.25}, "bader_charge_e": -0.41, "bader_charges_e": {"Rh1": 0.47, "Cl2": -0.44, "Cl3": -0.44}, "work_function_eV": {"the_layer_alone": 3.89, "with_it": 5.91}, "moment_of_the_cell_μB": 0.51, "wavenumbers_cm-1": "38 51 76 97 116 145 162 338 350", "to_the_nearest_spectators_Å": ["Rh1–C(l) 2.37", "Rh1–H(l) 1.85", "Rh1–H(l) 1.87", "Rh1–C(l) 2.51", "Cl3–H(l) 2.45"], "structure_Å": "Rh1 0.00 0.00 4.99; Cl2 -0.74 1.78 6.17; Cl3 1.82 -0.20 6.29; C(l) -1.96 0.19 3.69; H(l) 0.79 -0.94 3.61; H(l) -0.98 0.78 3.60; C(l) 0.69 -2.08 3.76; H(l) 3.39 -0.70 4.47"}, "notes": ["RhCl2* is bound differently on the clean face (Rh to 2 Al and 2 Rh; Cl to 1 Rh (×2)), so the two faces' values are of unlike states."], "doubts": ["Some of these results are doubtful; see the notes after them."], "notes_on_the_results": {"doubts": ["In rev-vdW-DF2 1 of 6 starts of RhCl2* didn't stay as they were. The lowest of those became RhCl* + Cl*, 3.27 eV below the given state, which may be short-lived."]}, "run_times": ["a search for a fragment's layers with the learned potential PET-MAD (124 atoms): 4,062 s on 16 vCPUs (AMD EPYC).", "anneals by molecular dynamics, and relaxations with a learned potential, and not DFT (99 atoms): 92 s on one shared H100.", "relaxations with a learned potential, and not DFT, 2 runs (99 to 102 atoms): 2 s each on one shared H100.", "rev-vdW-DF2 relaxation of a slab in our DFT code, 10 runs (99 to 102 atoms): 80 to 802 s each on 16 vCPUs (AMD EPYC, Intel Xeon).", "rev-vdW-DF2 single point on a slab in our DFT code, with a search for lower electronic states, 3 runs (99 atoms): 51 to 272 s each on 16 vCPUs (AMD EPYC, Intel Xeon).", "a search for a fragment's poses with the learned potential PET-MAD (67 atoms): 175 s on 16 vCPUs (AMD EPYC).", "a search for a fragment's poses among spectators with the learned potential PET-MAD (102 atoms): 1,021 s on 16 vCPUs (Intel Xeon).", "a search for spectators' places around a held fragment with the learned potential PET-MAD (102 atoms): 188 s on 16 vCPUs (AMD EPYC).", "r²SCAN+rVV10 single point on a slab in our DFT code, with a search for lower electronic states (99 atoms): 291 s on 16 vCPUs (Intel Xeon).", "optB88-vdW single point on a slab in our DFT code, with a search for lower electronic states (99 atoms): 48 s on 16 vCPUs (AMD EPYC).", "RPBE single point on a slab in our DFT code, with a search for lower electronic states (99 atoms): 32 s on 16 vCPUs (AMD EPYC).", "rev-vdW-DF2 single point on a slab in our DFT code, with a search for lower electronic states (102 atoms): 134 s on 32 vCPUs (AMD EPYC).", "rev-vdW-DF2 force constants of an adsorbate by finite differences in our DFT code (102 atoms): 751 s on 16 vCPUs (Intel Xeon).", "r²SCAN+rVV10 single point on a slab in our DFT code, with a search for lower electronic states (102 atoms): 176 s on 32 vCPUs (AMD EPYC).", "optB88-vdW single point on a slab in our DFT code, with a search for lower electronic states (102 atoms): 101 s on 32 vCPUs (AMD EPYC).", "RPBE single point on a slab in our DFT code, with a search for lower electronic states (102 atoms): 143 s on 32 vCPUs (AMD EPYC)."]}